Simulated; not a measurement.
{"formula": "Cu3AsS4", "space_group": "Pmn2_1", "property": "point defect", "of": {"defect": "N on S's site", "site": ["S", "2a", 0, 0.1575, 0.3719]}, "method": {"name": "HSE06 supercell at one k-point, with the atoms held where r²SCAN left them after a search in PBEsol, and corrected for its size", "program": "VASP 6.6.1, with our DFT code for the band gap and the permittivities, our DFT code for the step to the valence-band top, and pydefect 0.10.1 for the correction", "known_error": "Only two deep acceptors' levels were checked, which were 0.06 and 0.13 eV deeper than measured. Any check of this hybrid's levels against measurement, here or in the notes, used r²SCAN's step from the supercell's highest filled level to the valence-band top. None was repeated with the hybrid's own step, which is used here. That step is calculated in our DFT code, and is taken to be the same in VASP."}, "notes": ["Only the nearest neighbours are listed, so longer bonds may be left out.", "The remaining notes are on the crystal's structure and ground state.", "r²SCAN puts Cu's and Ag's filled d levels too high, so such a compound's gap is typically 0.6 to 1.1 eV too narrow, and can close."], "caution": "Some of these results are doubtful; see the notes after them.", "values": {"host_band_gap_eV": 0.94, "stable_charges": [0, -1], "transition_levels": [{"charges": "0/-1", "above_valence_band_eV": null, "below_conduction_band_eV": null}]}, "structure": {"cell": {"a": 7.373, "b": 6.407, "c": 6.127}, "sites": [["Cu", "2a", 0, 0.1595, 0], ["Cu", "4b", 0.2494, 0.3285, 0.5047], ["As", "2a", 0, 0.83, 0.498], ["S", "2a", 0, 0.1575, 0.3719], ["S", "2a", 0, 0.8268, 0.8646], ["S", "4b", 0.2489, 0.6626, 0.3747]], "relaxed_in": "r²SCAN", "starting_structure": "a measured one from the Crystallography Open Database"}, "ground_state": {"method": "r²SCAN", "program": "our DFT code", "energy_above_hull_meV_per_atom": 24, "magnetic_order": "none"}, "notes_on_the_results": {"notes": ["Charges from +1 to −1 were calculated, in a supercell of 64 atoms whose images lie 11.5 Å apart. There, at one mean-value k-point, away from Γ, VASP relaxed eight defect structures with PBEsol, and then, with r²SCAN, the best at each charge that the defect held. A relaxation stops, often at its first step in the second functional, once it is predicted to gain under 4 meV more in the first or 8 meV in the second, and that gain is counted. One that runs out of steps may have up to 50 meV left. The size correction (after Kumagai and Oba) uses a static permittivity of 13.2 to 14.4 by axis, from our DFT code's perturbation theory with r²SCAN. That functional gives this crystal a direct gap of only 0.16 eV, so the permittivity is a rough one, from a coarse k-mesh that avoids the points of high symmetry. Of three sites it is on the one that is lowest at a charge of −1, by 0.02 and 0.03 eV in PBEsol. Its other charges were started only there, and on another site its levels may differ.", "VASP then ran HSE06 on two of the defect's structures and on the perfect cell, with the atoms held. Those are the states that were stable in r²SCAN or might become so, and the hybrid hasn't tested any other charge. The valence-band top is the perfect cell's highest level, moved by HSE06's own step from its k-point to the true top, and the gap of 0.9 eV is HSE06's by our DFT code. The step from the perfect cell's highest filled level to the valence-band top is 0.22 eV, by two HSE06 runs in our DFT code on r²SCAN's structures: the perfect supercell at its one k-point, and the crystal's own cell on a k-mesh. Having only one k-point shifts that level, usually downwards through the exact exchange, and counting the step from it cancels that error.", "A carrier that is widely spread in r²SCAN isn't shown to be localised in the hybrid. In so small a cell its exchange with itself and the size correction then make its level too deep, so that isn't settled. In our tests such acceptors came out 0.15 to 0.35 eV deeper than measured.", "As the Fermi level rises through the gap, the defect's charge goes from 0 to −1. (0/−1) isn't settled, and came out 0.14 eV above the valence-band top and 0.80 eV below the conduction-band bottom. No positive state was found to be stable in the gap.", "Counting from the valence-band top, the study from r²SCAN's energies, in the same gap, has (0/−1) not settled.", "At a charge of −1, it has 1 As at 1.76 Å and 3 Cu at 1.99 Å, where S had 1 As at 2.24 Å and 3 Cu at 2.29 Å. At a charge of 0, with one unpaired electron and 50% of the atoms' spin on two Cu and one N, it has 1 As at 1.77 Å and 3 Cu at 1.98 Å, where S had 1 As at 2.24 Å and 3 Cu at 2.29 Å.", "At a charge of −1, HSE06 leaves a force of 0.8 eV/Å, net of any in the perfect cell, on an atom, so that state might gain up to some tenths of an eV by relaxing.", "Not every starting structure settled in the search for a distortion that traps a hole at a charge of −1, so a lower state at a charge of 0 may have been missed.", "Another form of this crystal is 2 meV per atom lower, so this one may be unstable to a distortion that this supercell can't hold."]}, "run_times": {"this_property": ["Our DFT code, r²SCAN single point (16 atoms, 36 k-points): 14 s on 4 vCPUs (AMD EPYC).", "Our DFT code, HSE06 single point with band energies, 2 runs (16 atoms, 54 k-points): 2.5 min (bands at 2 k-points) and 2.8 min (bands at 4 k-points) on 16 vCPUs (AMD EPYC).", "Our DFT code, HSE06 single point (16 atoms, 54 k-points): 87 s on 16 vCPUs (AMD EPYC).", "Our DFT code, r²SCAN single point with band energies (16 atoms, 64 k-points, bands at 4 k-points): 14 s on 4 vCPUs (AMD EPYC).", "Our DFT code, r²SCAN DFPT permittivity and Born charges with their ground state (16 atoms, 36 k-points): 4.2 min on 16 vCPUs (AMD EPYC).", "Our DFT code, r²SCAN DFPT Γ-point phonons with their ground state (16 atoms, 36 k-points): 45 min on 16 vCPUs (AMD EPYC).", "pydefect, finite-size charge corrections, 8 runs: 2 to 3 s each on 4 vCPUs, summing to 18 s.", "Our DFT code, HSE06 single point of the perfect supercell for the step to the valence-band top (64 atoms, 1 k-point): 29 s on 16 vCPUs (Intel Xeon).", "Our DFT code, HSE06 single point with band edges for the step to the valence-band top (16 atoms, 64 k-points): 49 s on 16 vCPUs (Intel Xeon).", "Its runs, timed or not, include those on the perfect crystal, and the semilocal search for the defect's structures."]}}